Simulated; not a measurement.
{"formula": "Ca2SiO4", "space_group": "C2/c", "property": "relaxed structure and formation energy", "method": {"name": "r²SCAN", "program": "dft", "known_error": "On oxides and halides in our tests, it missed measured formation enthalpies by 0.07 eV per atom and volumes by 1% on average. Its competing phases and elements may have used any of our builds. Put on one zero, their energies agreed within 0.13 meV per atom in nine of ten, but about one magnetic run in fifty ended in another state."}, "notes": ["A learned potential took the relaxation's first steps, and DFT finished it. No distortion of lower symmetry was looked for, except any that an order of spins or orbitals brings, so the crystal may be unstable against one.", "The hull is built from a list of measured and predicted phases of these elements, in the same method. Most of those were relaxed by a learned potential and then loosely by DFT, which in a few left the potential's cell as it was.", "A label such as Ca1 counts that element's sites, in the structure's order.", "The formation energy is relative to fcc Ca, diamond Si and O₂ molecules.", "The gap in r²SCAN is typically 20 to 30% too narrow, by our tests."], "structure": {"cell": {"a": 16.389, "b": 5.401, "c": 9.981, "beta": 124.71}, "sites": [["Ca", "4c", 0.25, 0.25, 0], ["Ca", "4e", 0, 0.6378, 0.25], ["Ca", "8f", 0.1638, 0.2349, 0.5924], ["Si", "8f", 0.1066, 0.2107, 0.2099], ["O", "8f", 0.0053, 0.306, 0.4068], ["O", "8f", 0.1159, 0.0781, 0.767], ["O", "8f", 0.1677, 0.3934, 0.3704], ["O", "8f", 0.1706, 0.2228, 0.1279]], "relaxed_in": "r²SCAN", "before_relaxation": {"source": "a calculated one from the Alexandria database", "space_group": "C2/c", "cell": {"a": 16.527, "b": 5.485, "c": 10.07, "beta": 124.54}, "sites": [["Ca", "4c", 0.25, 0.25, 0], ["Ca", "4e", 0, 0.6337, 0.25], ["Ca", "8f", 0.1618, 0.2299, 0.5912], ["Si", "8f", 0.1079, 0.2096, 0.2133], ["O", "8f", 0.0036, 0.3064, 0.4064], ["O", "8f", 0.1152, 0.0779, 0.7697], ["O", "8f", 0.167, 0.3936, 0.3728], ["O", "8f", 0.1737, 0.2163, 0.1341]]}}, "values": {"formation_energy_eV_per_atom": -3.27, "energy_above_hull_meV_per_atom": 57, "cohesive_energy_eV_per_atom": 6.16, "band_gap_eV": 5.0, "gap_is_direct": true, "least_direct_gap_eV": 5.0, "density_g_per_cm3": 3.15, "volume_Å3_per_atom": 12.97, "magnetic_order": "none", "dimensions_of_bonding": 3, "is_polar": false, "nearest_neighbours_Å": {"Si–O": 1.6, "Ca–O": 2.2}, "neighbours": {"Ca1": "6 O (2 at 2.28, 2 at 2.29 and 2 at 2.30 Å) [CaO₆ octahedron, angles 81 to 99°]", "Ca2": "8 O (6 at 2.35 to 2.64 and 2 at 3.26 Å) and 2 Si at 3.06 Å [2 more O at 3.49 Å]", "Ca3": "7 O at 2.20 to 2.95 Å [2 more O at 3.33 to 3.40 Å]", "Si": "4 O at 1.60 to 1.66 Å [SiO₄ tetrahedron, angles 104 to 114°]", "O1": "1 Si at 1.60 Å and 2 Ca at 2.20 and 2.35 Å", "O2": "1 Si at 1.64 Å and 3 Ca (1 at 2.30, 1 at 2.37 and 1 at 2.44 Å)", "O3": "1 Si at 1.65 Å and 4 Ca at 2.28 to 2.66 Å", "O4": "1 Si at 1.66 Å and 5 Ca (3 at 2.29 to 2.57 and 2 at 2.95 to 3.26 Å)"}, "shortest_distances_of_other_pairs_Å": {"Ca–Si": 3.05, "Ca–Ca": 3.34}, "lowest_mixture_of_other_formulas": [{"formula": "Ca8Si5O18", "space_group": "Pbcn", "share_of_atoms": 0.633, "formation_energy_eV_per_atom": -3.312, "structure_is_from": "the Materials Project"}, {"formula": "Ca3SiO5", "space_group": "P-1", "share_of_atoms": 0.367, "formation_energy_eV_per_atom": -3.287, "structure_is_from": "the Materials Project"}], "energy_above_that_mixture_meV_per_atom": 33}, "measured": ["Measured on Ca2SiO4 (phase not stated): density 3.27 g/cm³.", "Measured on Ca2SiO4 (belite): density 3.28 g/cm³.", "Measured on Ca2SiO4 (β, larnite, P21/c): density 3.338 g/cm³ (X-ray density).", "Measured on Ca2SiO4 (phase not stated): formation enthalpy -539 kcal/mol (298 K).", "Measured on Ca2SiO4 (β, P21/c): formation enthalpy -538 kcal/mol (single crystal, 298 K).", "Measured on Ca2SiO4 (phase not stated): formation enthalpy -538 kcal/mol (298 K).", "Measured on Ca2SiO4 (P21/c): volume 12.32 Å³/atom (diffraction).", "Measured on Ca2SiO4 (P21/c): volume 12.33 Å³/atom (diffraction)."], "notes_on_the_results": {"notes": ["Through its 6 O, Ca1 shares faces with 2 Ca, edges with 6 Ca, and corners with 6 Si. Through its 8 O, Ca2 shares faces with 4 Ca, edges with 2 Si, and corners with 8 Ca and 4 Si. Through its 7 O, Ca3 shares a face with 1 Ca, edges with 6 Ca and 2 Si, and corners with 6 Ca and 3 Si. Through its 4 O, Si shares edges with 3 Ca, and corners with 8 Ca.", "The crystal lies 57 meV per atom above another structure of this formula, a measured one (COD 9014595) in space group Pnma. That structure has a formation energy of −3.327 eV per atom and 13.7 Å³ per atom, and is listed with 28 atoms in its primitive cell. On its own mesh of k-points, that structure's gap is 4.8 eV in r²SCAN.", "No moments survive from a start with parallel spins.", "The band gap is direct, at Γ."]}, "run_times": {"relaxation_and_ground_state": ["The learned potential PET-MAD, first guess at the structure, which DFT may not use (28 atoms): 16 s on 4 vCPUs (AMD EPYC).", "r²SCAN single point, 2 runs (28 atoms): 10 s (36 k-points, spin-polarised) and 11 s (120 k-points) on 16 vCPUs (AMD EPYC).", "r²SCAN relaxation (28 atoms, 36 k-points, 5 steps): 10 s on 16 vCPUs (AMD EPYC).", "r²SCAN single point with band energies (28 atoms, 36 k-points, bands at 63 k-points): 16 s on 16 vCPUs (AMD EPYC).", "r²SCAN single point with band energies (28 atoms, 36 k-points, bands at 5 k-points): 14 s on 4 vCPUs (AMD EPYC).", "Together these used 15 vCPU-minutes."]}}